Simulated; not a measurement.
{"formula": "RbAsSeO6", "space_group": "P312", "property": "band gap", "method": {"name": "HSE06, without phonons or spin–orbit coupling, but for the values that name the coupling", "program": "dft", "known_error": "In our tests on crystals other than halides to which it gave 4 to 6 eV, HSE06 missed 14 measured band gaps by 0.4 eV on average, nearly always too narrow, and 28 edges of absorption by as much, either way."}, "notes": ["HSE06's band edges were sought on its k-mesh, at points where the ground state's bands lie at or near their edges, and where its own levels pointed to a narrower gap. So a place that symmetry doesn't fix is usually taken from those bands, and is only rough.", "Coordinates of k are in the reciprocal axes of the conventional cell."], "values": {"band_gap_eV": 4.8, "gap_type": "indirect", "valence_top_at": "near k = (0.56, −0.11, 0.16)", "conduction_bottom_at": "Γ", "least_direct_gap_eV": 5.01, "least_direct_gap_at": "Γ", "band_gap_with_spin_orbit_eV": 4.8}, "structure": {"cell": {"a": 4.821, "c": 6.456}, "sites": [["Rb", "1a", 0, 0, 0], ["As", "1d", "1/3", "2/3", 0.5], ["Se", "1f", "2/3", "1/3", 0.5], ["O", "6l", 0.3836, 0.005, 0.3401]], "relaxed_in": "r²SCAN", "starting_structure": "a calculated one from the Alexandria database"}, "ground_state": {"method": "r²SCAN", "program": "dft", "energy_above_hull_meV_per_atom": 36, "band_gap_eV": 3.56, "magnetic_order": "none"}, "notes_on_the_results": {"notes": ["Spin–orbit coupling doesn't change the gap in r²SCAN on this structure, and so is taken not to change HSE06's."]}, "run_times": {"this_property": ["HSE06 single point with band energies (9 atoms, 48 k-points, bands at 3 k-points): 18 s on 16 vCPUs (Intel Xeon).", "r²SCAN+SOC single point with band energies (9 atoms, 81 k-points, with a search for the band edges over many further k-points): 20 s on 16 vCPUs (Intel Xeon).", "Together these used 10 vCPU-minutes.", "Of these, the runs added for a study of the band edges with spin–orbit coupling (methods run: r²SCAN+SOC) used 5.3 vCPU-minutes.", "A calculation may also rest on runs that weren't added for it."]}}